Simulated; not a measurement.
{"formula": "LaAgAuSi2", "space_group": "I-4m2", "property": "optical response and colour of a metal", "method": {"name": "r²SCAN", "program": "dft", "known_error": "In our tests on 21 metals, its reflectance near 633 nm missed the measured one by 4 percentage points in the median, but by 19 to 28 in copper, TiN and AuAl₂, and in an earlier test by 38 in VN."}, "notes": ["The spectrum is that of independent particles, without local fields or spin–orbit coupling. The free electrons' damping isn't calculated, but taken as 0.1 eV. The transitions between bands are smeared by 0.1 eV, and their lifetimes, which would smooth peaks and dips, are left out.", "A reflectance is a flat surface's at normal incidence, and the colour is that of its mirror reflection in daylight. They and ε are means over polarisations. The film is free-standing and has that mean ε, and the sunlight is AM1.5G. The sphere is far smaller than the wavelength, and a value for a range is a mean over photon energy. The dip is the lowest clear local minimum from 390 to 750 nm, and its place is only rough.", "r²SCAN puts the filled d bands of Ag and Au too high, so any transitions from them begin too low, in a true metal by some tenths of an eV. r²SCAN misplaces the f levels of La, so the transitions from or to them are unreliable.", "The lowest plasmon is taken as the first energy at which ε₁ rises through zero with an ε₂ under 2, or under 5 if that zero is sharp. The strongest peak of energy loss can lie far higher. Over 8 eV ε₁ often grazes zero, so the plasmon can be many eV wide, and another zero could have counted. Its energy hasn't been tested against measurement."], "structure": {"cell": {"a": 4.332, "c": 10.448}, "sites": [["La", "2a", 0, 0, 0], ["Ag", "2c", 0, 0.5, 0.25], ["Au", "2d", 0, 0.5, 0.75], ["Si", "4e", 0, 0, 0.3874]], "relaxed_in": "r²SCAN", "starting_structure": "a calculated one from the Open Quantum Materials Database"}, "values": {"unscreened_plasma_energy_of_free_electrons_eV": 4.55, "polarisation_of_plasmon_and_onset": "none, as they are those of the mean ε", "lowest_plasmon_eV": 13.33, "interband_onset_eV": null, "reflectance_percent": {"450 nm": 50, "550 nm": 48, "633 nm": 45, "650 nm": 45}, "permittivity_at_633_nm": {"ε1": 6.4, "ε2": 15}, "dip_in_reflectance": {"wavelength_nm": 690, "reflectance_percent": 44}, "interband_ε2": {"0.5 eV": 5.3, "0.75 eV": 26, "1 eV": 34, "1.25 eV": 22, "1.5 eV": 16, "2 eV": 16, "3 eV": 15, "5 eV": 8.8}, "colour_CIELAB": {"L*": 75, "a*": -1, "b*": -2, "C*": 2}, "sunlight_absorbed_by_an_opaque_piece_percent": 47, "daylight_through_a_10_nm_film_percent": 26, "width_of_hyperbolic_range_eV": 0.0, "absorption_of_a_small_sphere_in_water_um2_per_um3": {"400 to 700 nm": 14, "700 to 1350 nm": 7.2}, "mean_interband_ε2_from_800_to_2500_nm": 23}, "ground_state": {"method": "r²SCAN", "program": "dft", "energy_above_hull_meV_per_atom": 0, "magnetic_order": "none"}, "notes_on_the_results": {"notes": ["The free electrons' plasma energy is 4.55 eV (4.6 across c and 4.5 along c). The mean ε₁ first rises through zero at 0.66 eV, but with an ε₂ of 21 that is too damped to count as a plasmon. The lowest zero that is sharp, or has little loss, is the plasmon at 13.33 eV.", "Up to 8 eV, the mean ε₂ of the transitions between bands has local peaks of 35 at 1.0 eV and 17 at 2.3 eV. It is already over 1 at 0.3 eV, the lowest energy that is looked at, so no onset is given. A clear window, in which it stays under 1 just above the plasmon, is looked for only where the plasmon lies under 5 eV.", "At 633 nm, depending on the polarisation, it reflects 43% across c and 51% along c, a contrast of 8 points.", "The absorption of a small sphere of it in water has no strong, clear peak between 0.5 and 5 eV, but rises to 52 μm² per μm³ by 5 eV. The sphere's plasmon needs ε₁ near −3.5 and a small ε₂.", "From 2.28 eV to 3.20 eV, ε₁ is negative for one polarisation and positive for another, and that is the widest of several such stretches. But to count as hyperbolic it has to be larger in size than ε₂ in both, and no such range is 0.05 eV wide. Within that stretch it comes nearest at 2.76 eV, where ε is 3.7 + 18i across c and −2.8 + 14i along c."]}, "run_times": {"this_property": ["r²SCAN single point with independent-particle optics (5 atoms, 600 k-points, 70 bands, k·p interpolation between the k-points): 47 s on 4 vCPUs (AMD EPYC)."]}}